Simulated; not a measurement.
{"formula": "Ba2Ni3O8", "space_group": "C2/m", "property": "Seebeck coefficient against doping and temperature", "of": {"carriers": "electrons"}, "method": {"name": "Boltzmann equation at a constant relaxation time, on HSE06's bands with spin–orbit coupling", "program": "The DFT code and BoltzTraP2 26.3.1", "known_error": "In our tests on 16 doped crystals with gaps under 1 eV in r²SCAN, it missed 66 measured coefficients by 20 μV/K in the median, and nine in ten by under 70. Our tests had bands that were fitted to HSE06's levels at fewer k-points."}, "notes": ["Each mass is that of one parabolic band with as many electrons and the same conductivity or Seebeck coefficient.", "The values without an axis are for grains of all orientations side by side. In so low a symmetry the axes are the conductivity's principal ones, which are found anew at each doping and temperature.", "While one sign of carrier conducts, the coefficient depends on how the relaxation time changes with energy, and not on its length. The second set of values has scattering in proportion to the density of states, which in doped crystals missed measurements by more, nearly always falling short, and sometimes had the wrong sign.", "Doping only moves the Fermi level in the static crystal's bands, which is crude at 10²¹ per cm³. Phonon drag and polarons are left out, and whether the crystal can be so doped or so heated isn't calculated.", "The remaining notes are on the crystal's structure and ground state.", "In a compound of low-spin Fe, Co or Ni without moments, the gap in r²SCAN+U can be too wide as well as too narrow."], "caution": "Some of these results are doubtful; see the notes after them.", "values": {"net_doping_per_cm3": [1e+18, 1e+19, 1e+20, 1e+21], "seebeck_coefficient_microvolt_per_K": {"300 K": [-693, -494, -297, -112], "600 K": [-774, -576, -378, -188], "900 K": [-821, -623, -425, -231]}, "seebeck_coefficient_with_scattering_by_density_of_states_microvolt_per_K": {"300 K": [-662, -464, -266, -72], "600 K": [-730, -531, -333, -140], "900 K": [-780, -582, -384, -191]}, "seebeck_coefficient_by_axis_microvolt_per_K": {"best conducting": {"300 K": [-692, -494, -296, -109], "600 K": [-771, -572, -375, -184], "900 K": [-819, -621, -423, -229]}, "second": {"300 K": [-688, -490, -292, -108], "600 K": [-774, -576, -379, -198], "900 K": [-826, -628, -430, -236]}, "third": {"300 K": [-717, -519, -325, -160], "600 K": [-805, -606, -408, -202], "900 K": [-830, -632, -433, -235]}}, "conductivity_over_relaxation_time_1e18_per_ohm_m_s": {"300 K": [0.01, 0.1, 1.0, 8.8], "600 K": [0.0076, 0.076, 0.75, 6.8], "900 K": [0.006, 0.06, 0.59, 5.5]}, "conductivity_over_relaxation_time_by_axis_1e18_per_ohm_m_s": {"best conducting": {"300 K": [0.025, 0.25, 2.5, 21], "600 K": [0.018, 0.18, 1.8, 16], "900 K": [0.014, 0.14, 1.4, 13]}, "second": {"300 K": [0.0045, 0.045, 0.44, 3.7], "600 K": [0.0032, 0.032, 0.31, 2.9], "900 K": [0.0025, 0.025, 0.25, 2.4]}, "third": {"300 K": [0.0018, 0.018, 0.18, 1.7], "600 K": [0.0018, 0.018, 0.18, 1.7], "900 K": [0.0015, 0.015, 0.15, 1.4]}}, "fermi_level_above_the_conduction_band_bottom_eV": {"300 K": [-0.15, -0.09, -0.03, 0.05], "600 K": [-0.36, -0.24, -0.12, 0.01], "900 K": [-0.59, -0.41, -0.23, -0.04]}, "conductivity_mass_in_electron_masses": {"300 K": [2.7, 2.7, 2.7, 3.2], "600 K": [3.7, 3.7, 3.7, 4.2], "900 K": [4.7, 4.7, 4.8, 5.1]}, "seebeck_mass_in_electron_masses": {"300 K": [4.7, 4.7, 4.6, 4.1], "600 K": [4.4, 4.4, 4.4, 4.3], "900 K": [4.2, 4.2, 4.2, 4.2]}, "highest_power_factor_over_relaxation_time_1e10_W_per_m_K2_s": {"300 K": 13, "600 K": 24, "900 K": 29}, "doping_at_that_power_factor_per_cm3": {"300 K": 4e+20, "600 K": 1e+21, "900 K": 1e+21}, "seebeck_coefficient_at_that_power_factor_microvolt_per_K": {"300 K": -172, "600 K": -188, "900 K": -231}, "gap_of_these_bands_eV": 2.24}, "structure": {"cell": {"a": 12.28, "b": 5.832, "c": 5.016, "beta": 108.85}, "sites": [["Ba", "4i", 0.2802, 0, 0.8191], ["Ni", "2a", 0, 0, 0], ["Ni", "4h", 0, 0.2501, 0.5], ["O", "4i", 0.0833, 0, 0.3925], ["O", "4i", 0.4099, 0, 0.5285], ["O", "8j", 0.0841, 0.2208, 0.8802]], "relaxed_in": "r²SCAN+U (U = 2.4 eV on Ni)", "starting_structure": "a guess, made by putting other elements into a known structure and scaling its cell"}, "ground_state": {"method": "r²SCAN+U", "program": "dft", "energy_above_hull_meV_per_atom": 184, "magnetic_order": "none"}, "notes_on_the_results": {"notes": ["HSE06's levels were calculated at every k-point. A rough fit to them, from r²SCAN's bands, served only to choose the first of those k-points.", "The bands have a gap of 2.24 eV, against a gap of 0.86 eV in r²SCAN with spin–orbit coupling.", "Within 0.3 eV of their bottom, the conduction bands have minima at the zone-boundary point k = (0.5, 0.5, −0.5) (2 valleys) and at a point near k = (0.37, 0.51, −0.18) (2 valleys, 0.19 eV higher). Here k is in the reciprocal axes of the conventional cell. Valleys with a barrier of under 15 meV between them count as one. Where two bands cross, the interpolation can make the crossing look like a valley.", "The sums count the calculated bands' states within 1.2 eV of the band edges, with BoltzTraP2's limit on the Fermi function's argument (fd._FD_XMAX) set to 60. For the second set, our script finds the mean squared velocity at each energy in bins of 0.005 meV, on up to eight randomly shifted k-meshes.", "BoltzTraP2 interpolated the bands from 245 k-points that symmetry leaves distinct, and misses further points near the edges by about 1 meV. As a check, the sums were repeated with those further points in the interpolation, with other random shifts. That changes the given tables of Seebeck coefficients and conductivities by 1% or less, with a coefficient's size taken as at least 86 μV/K and at most 500.", "The highest power factor is sought among the dopings of 10¹⁷ to 10²¹ per cm³ that give the coefficient the carriers' own sign, and leave the Fermi level within 0.5 eV of the gap. At 600 and 900 K it is still rising at one of those limits."]}, "run_times": {"this_property": ["r²SCAN single point, 2 runs (13 atoms): 9 s (60 k-points) and 16 s (240 k-points) on 4 vCPUs (AMD EPYC).", "r²SCAN single point with band energies (13 atoms, 144 k-points, bands at 190 k-points): 15 s on 16 vCPUs (AMD EPYC).", "r²SCAN single point with band energies (13 atoms, 144 k-points, bands at 26 k-points): 13 s on 4 vCPUs (AMD EPYC).", "r²SCAN+SOC single point with band energies, 5 runs (13 atoms, 120 k-points): from 15 s (bands at 12 k-points) to 45 s (bands at 109 k-points) on 16 vCPUs (AMD EPYC), summing to 2.5 min.", "Gaussian-process model of a hybrid's correction to the bands, 5 runs: 2 to 3 s each on 4 vCPUs (AMD EPYC), summing to 11 s.", "HSE06+SOC single point with band energies, 4 runs (13 atoms, 30 k-points, light settings): from 84 s (bands at 12 k-points) to 96 s (bands at 18 k-points) on 16 vCPUs (AMD EPYC), summing to 5.8 min.", "HSE06+SOC single point with band energies, 3 runs (13 atoms, 30 k-points, bands at 108 k-points, light settings): 17 to 23 min each on 16 vCPUs (Intel Xeon), summing to 61 min.", "BoltzTraP2, band interpolation and Boltzmann transport, 2 runs (13 atoms, 13 bands): 30 s (285 irreducible k-points) and 32 s (245 irreducible k-points) on 4 vCPUs (Intel Xeon).", "BoltzTraP2, band interpolation and search for valleys (13 atoms, 13 bands, 245 irreducible k-points): 2 s on 4 vCPUs (Intel Xeon).", "Together these used 19 vCPU-hours."]}}